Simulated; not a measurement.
{"formula": "Co2Rh4GaAl", "space_group": "P4/mmm", "property": "Bader charges", "method": {"name": "r²SCAN, with Bader's analysis of the density", "program": "our DFT code", "known_error": "In our tests on over 100 crystals, our DFT code's and VASP's mean charges of an element differed by 0.01 e in the median, and by about 0.3 e at most, in perchlorates, where our DFT code's match a calculation with all the electrons."}, "notes": ["Sites are numbered by element in the order of the structure's list, and are given only where an element's atoms differ by 0.05 e or more.", "A Bader charge is not an oxidation state: in a salt it's usually smaller, and in an alloy it also counts how the atoms share the space.", "Our own script averages the atoms' charges, and gives any maximum of the density on a bond between two like atoms of a non-metal or metalloid to those atoms.", "Electrons between the atoms, as in an electride, count as an atom's unless the density has a maximum there.", "The remaining notes are on the crystal's structure and ground state.", "r²SCAN puts the magnetic metals Cr, Fe and Co too low in energy beside many of their compounds, so one that has been made can seem unstable, most of all where that element is among its competing phases.", "r²SCAN can give a metal moments that are too large, or that the real one lacks, and can choose the wrong order."], "values": {"mean_charges_e": {"Co": 0.45, "Rh": -0.89, "Ga": 0.61, "Al": 2.03}, "charges_of_unlike_sites_e": {"Co1": 0.48, "Co2": 0.43}, "mean_basin_volumes_Å3": {"Co": 10.2, "Rh": 17.1, "Ga": 10.8, "Al": 5.2}}, "structure": {"cell": {"a": 4.212, "c": 5.904}, "sites": [["Co", "1a", 0, 0, 0], ["Co", "1d", 0.5, 0.5, 0.5], ["Rh", "4i", 0, 0.5, 0.2475], ["Ga", "1b", 0, 0, 0.5], ["Al", "1c", 0.5, 0.5, 0]], "relaxed_in": "r²SCAN", "starting_structure": "a calculated one from the Open Quantum Materials Database"}, "ground_state": {"method": "r²SCAN", "program": "our DFT code", "energy_above_hull_meV_per_atom": 20, "magnetic_order": "ferromagnetic"}, "run_times": {"this_property": ["Our DFT code, r²SCAN single point with Bader charges (8 atoms, 810 k-points, spin-polarised): 86 s on 4 vCPUs (AMD EPYC)."]}}